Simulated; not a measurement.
{"formula": "Dy2Tc2O7", "space_group": "Fd-3m", "property": "dielectric response", "method": {"name": "r²SCAN finite displacements for the vibrations and the Born charges, by forces and Berry phases, and HSE06 perturbation theory for the electronic permittivity, at 0 K, in its magnetic order and averaged over that order's domains", "program": "our DFT code", "known_error": "In our tests of this method on magnetic insulators in which HSE06 gave a value, most of them with a U, the electronic permittivity was typically 5% from the measured one (12 crystals, whose mean errors reached 10%), and the static one typically 7% (15, many measured at room temperature, whose mean errors reached 21%), but no tested crystal had 4f in the core or had a moment on a 4d or 5d metal."}, "notes": ["The indices and the reflectance, at normal incidence, hold well below the gap and above the vibrations, and the polarisability is by Clausius and Mossotti's relation.", "Tensors have x along a and y in the plane of a and b, and a Born tensor is that of the atom at its site's listed position, with a row for each direction of the field. An element's sites are numbered in the structure's order.", "The listed frequencies are harmonic, at Γ and transverse, with each degenerate set given once. Stability away from Γ wasn't calculated.", "The remaining notes are on the crystal's structure and ground state.", "Dy is calculated as trivalent, with its 4f electrons held in the core, so their moment and levels are left out. Its PAW file is pslibrary's, regenerated with an added f projector that was set by agreement with VASP.", "r²SCAN can choose the wrong magnetic order, or give one to a crystal that really has none."], "caution": "Some of these results are doubtful; see the notes after them.", "values": {"static_permittivity": 20.1, "electronic_permittivity": 5.26, "ionic_permittivity": 14.9, "refractive_index": 2.29, "principal_refractive_indices": [2.293, 2.293, 2.293], "birefringence": 0.0, "reflectance_below_the_gap": 0.154, "electronic_polarisability_Å3_per_formula_unit": 18.6, "static_permittivity_tensor": [[20.1, 0, 0], [0, 20.1, 0], [0, 0, 20.1]], "electronic_permittivity_tensor": [[5.26, 0, 0], [0, 5.26, 0], [0, 0, 5.26]], "born_charges_e": [{"site": "Dy", "mean": 3.98, "tensor": [[3.98, 0.01, 0.01], [0.01, 3.98, 0.01], [0.01, 0.01, 3.98]]}, {"site": "Tc", "mean": 5.32, "tensor": [[5.32, -0.43, -0.43], [-0.43, 5.32, -0.43], [-0.43, -0.43, 5.32]]}, {"site": "O1", "mean": -2.69}, {"site": "O2", "mean": -2.65, "tensor": [[-2.13, 0, 0], [0, -2.91, -1.34], [0, -1.34, -2.91]]}], "infrared_active_frequencies_cm-1": [108, 136, 223, 277, 383, 453, 539], "permittivity_that_each_adds": [4.33, 0.83, 1.93, 0.0, 5.02, 0.97, 1.79], "other_optical_frequencies_cm-1": [59, 93, 184, 191, 237, 256, 277, 317, 335, 363, 368, 423, 443, 491, 564, 605, 630, 746], "highest_polar_longitudinal_frequency_cm-1": 719}, "structure": {"origin_choice": 2, "cell": {"a": 10.21}, "sites": [["Dy", "16c", 0, 0, 0], ["Tc", "16d", 0.5, 0.5, 0.5], ["O", "8a", 0.125, 0.125, 0.125], ["O", "48f", 0.4132, 0.125, 0.125]], "relaxed_in": "r²SCAN", "starting_structure": "a calculated one from the Materials Project"}, "ground_state": {"method": "r²SCAN", "program": "our DFT code", "energy_above_hull_meV_per_atom": 0, "magnetic_order_without_4f_moments": "antiferromagnetic"}, "notes_on_the_results": {"notes": ["Perturbation theory here doesn't take r²SCAN with spin, so the electronic permittivity is HSE06's, on the same structure. The field's k-mesh was a little too coarse. So HSE06's response is corrected by half of the change that PBEsol+U shows from that mesh to a converged one, since HSE06's electronic permittivity changed by about that share in our tests. Uncorrected, the mean electronic permittivity is 5.18.", "Of the 14.9 that the ions add to the mean permittivity, 5.02 comes from the vibration at 383 cm⁻¹ (kinetic energy 64% O and 30% Tc), 4.33 from that at 108 cm⁻¹ (46% Tc, 42% Dy and 11% O) and 1.93 from that at 223 cm⁻¹ (64% Tc and 30% O). The polar vibrations' mean frequency, weighted by what each adds and taken over inverse squares, is 172 cm⁻¹.", "The lowest optical vibration's kinetic energy is 100% Dy, and the highest one's 100% O.", "Where the gap without exact exchange is narrow or closed, as it is here, HSE06's electronic permittivity can be far off.", "The structure's symmetry forbids piezoelectricity.", "A comparison in PBEsol, with a U of 3.5 eV on Tc, on the crystal relaxed again, gave no result. One of its runs stopped before its end. That relaxation, and any run in PBEsol with phonons or Berry phases, count in this record's times, but not in its values.", "The remaining notes are on the crystal's structure and ground state.", "In its magnetic order, a distortion shifts atoms by up to 0.01 Å, which is averaged out in the structure that is given.", "Without a U, the gap in r²SCAN of a compound with moments on an open d shell can be several times too narrow."]}, "run_times": {"this_property": ["Our DFT code, r²SCAN finite-difference Γ-point phonons with their ground state (44 atoms, 36 k-points, spin-polarised): 34 min on 16 vCPUs (AMD EPYC).", "Our DFT code, r²SCAN single point with Berry-phase polarisation, 18 runs (44 atoms, 48 k-points, spin-polarised): 25 to 72 s each on 16 vCPUs (AMD EPYC), summing to 18 min.", "Our DFT code, HSE06 single point (44 atoms, 8 k-points, spin-polarised): 6.0 min on 16 vCPUs (AMD EPYC).", "Our DFT code, HSE06 DFPT permittivity and Born charges with their ground state (44 atoms, 8 k-points, spin-polarised): 29 min on 32 vCPUs (AMD EPYC).", "Our DFT code, PBEsol+U single point (44 atoms, 36 k-points, spin-polarised): 71 s on 4 vCPUs (AMD EPYC).", "Our DFT code, PBEsol+U single point, 2 runs (44 atoms, 72 k-points, spin-polarised): 33 s each on 16 vCPUs (AMD EPYC).", "Our DFT code, PBEsol+U single point with band energies, 4 runs (44 atoms, 72 k-points, spin-polarised): from 44 s (bands at 6 k-points) to 89 s (bands at 29 k-points) on 16 vCPUs (AMD EPYC), summing to 4.4 min.", "Our DFT code, PBEsol+U DFPT permittivity and Born charges with their ground state (44 atoms, 8 k-points, spin-polarised): 3.2 min on 16 vCPUs (AMD EPYC).", "Our DFT code, PBEsol+U DFPT permittivity and Born charges with their ground state (44 atoms, 36 k-points, 144-point k-mesh for the field's response in a reduced basis, spin-polarised): 8.4 min on 32 vCPUs (AMD EPYC).", "Our DFT code, PBEsol+U relaxation (44 atoms, 36 k-points, spin-polarised, 6 steps): 1.9 min on 16 vCPUs (AMD EPYC).", "Our DFT code, PBEsol+U DFPT Γ-point phonons, permittivity and Born charges with their ground state, unfinished (44 atoms, 36 k-points, spin-polarised): 75 min on 16 vCPUs (AMD EPYC).", "Together these used 58 vCPU-hours."]}}